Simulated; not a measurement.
{"formula": "MgNbO3F", "space_group": "C2/m", "property": "spin–orbit splittings at the band edges", "method": {"name": "r²SCAN with spin–orbit coupling", "program": "dft", "known_error": "In our tests on 11 semiconductors with no atom heavier than tellurium, r²SCAN's split-off energies were typically 5% under the measured ones (in Carrier and Wei, arXiv:cond-mat/0403409), while its gaps are usually too narrow, and its spin splittings have had only one test against measurement (Sakano et al., arXiv:1205.3005)."}, "notes": ["The bands, and so the gap, were made self-consistent with spin–orbit coupling, with no atom moved.", "The crystal has an inversion, which with time reversal keeps every level twofold, so no band's spins are split.", "Coordinates of k are in the reciprocal axes of the conventional cell.", "The remaining notes are on the crystal's structure and ground state.", "In a wide-gap oxide of Ti, V, Nb, Ta, Mo or W, the gap in r²SCAN is typically 0 to 15% below the measured edge of absorption, by our tests."], "values": {"r²SCAN_gap_without_the_coupling_eV": 4.89, "r²SCAN_gap_with_the_coupling_eV": 4.88, "valence_top_at": "near k = (1, 0.33, −0.33)", "conduction_bottom_at": "near k = (0.99, 0.43, 0)", "valence_spin_splitting_meV": 0, "valence_spin_splitting_coefficient_α_eV_Å": 0, "conduction_spin_splitting_meV": 0, "conduction_spin_splitting_coefficient_α_eV_Å": 0}, "structure": {"cell": {"a": 12.917, "b": 3.803, "c": 6.692, "beta": 106.01}, "sites": [["Mg", "4i", 0.0975, 0, 0.1972], ["Nb", "4i", 0.1844, 0, 0.7802], ["O", "4i", 0.063, 0, 0.8691], ["O", "4i", 0.1375, 0, 0.5074], ["O", "4i", 0.2661, 0, 0.1528], ["F", "4i", 0.3601, 0, 0.7989]], "relaxed_in": "r²SCAN", "starting_structure": "a calculated one from the Open Quantum Materials Database"}, "ground_state": {"method": "r²SCAN", "program": "dft", "energy_above_hull_meV_per_atom": 49, "magnetic_order": "none"}, "notes_on_the_results": {"notes": ["Without the coupling, neither edge is a threefold level that lies clear of the other bands, so no split-off energy is given.", "The remaining notes are on the crystal's structure and ground state.", "The crystal's relaxation began in space group P-1 with 12 atoms in the primitive cell, and ended within 0.03 Å of the higher symmetry of space group C2/m."]}, "run_times": {"this_property": ["r²SCAN+SOC single point with band energies (12 atoms, 60 k-points, with a search for the band edges over many further k-points): 9 s on 16 vCPUs (AMD EPYC)."]}}